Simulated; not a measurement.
{"material": "amorphous SiO₂/largely crystalline HfO₂ with an oxide layer of 75% C and 25% Al", "family": "dipole layers between amorphous silica and largely crystalline hafnia", "design": {"dopant": "C", "codopant": "Al", "share": 25}, "added_cations_1e14_per_cm2": {"Al": 1.81, "C": 5.44}, "method": "Learned potentials made this structure. NEP89 quenched the two films, and PET-MAD relaxed them, and then, with every mass set to 25 u, melted the middle of the stack at 5000 K, held it at 3200 K for 4.5 ps, cooled it to 1400 K in 9 ps and then to 100 K, and relaxed it. r²SCAN at 500 eV (PAW, Γ point, dipole correction) then relaxed it for up to 12 steps, towards 0.12 eV/Å. Atoms tagged 0 stayed where the potentials put them, and those tagged 2 moved as one body. The undoped stacks' and crystalline oxides' values were calculated beforehand in the DFT code, with the same PAW files. A threshold shift is the vacuum step of a blank, which is the same stack with a layer of HfO₂, less this stack's. In trials with C alone, no chain of bonds joined the silica to the hafnia in 12 of 16 cells. The shift of such a cell is that of two separate faces with the oxide between them, and not of a bonded gate stack. About half of the carbon was free CO₂.", "check_against_measurements": "This method missed its check: for six elements, differences between mean shifts were 0.32 V off, where 0.25 was allowed and predicting no change gives 0.44. That supports a large change's direction, and not its size. The other quantities are unchecked. Measured with Al alone, in other stacks: +40 mV for each 10¹⁴/cm² (Suarez-Segovia et al., IEEE Electron Device Letters), and +0.12 V for 0.56 nm of its oxide (Zheng et al., IEEE Transactions on Electron Devices, 2022). No measured shift was compared for C.", "limits": "There is no silicon channel, gate metal or fixed charge, and the layer was put at the interface by hand. The potentials have no explicit long-range electrostatics. PET-MAD's energies favour large dipoles more than r²SCAN's do, so it probably exaggerates differences between layers. The slab's free faces can set its gap. The melt's height is fixed by an assumed volume for each oxide, which the added thickness mostly repeats.", "note": "This is one small glass. Its step scatters from glass to glass by 0.6 to 1.2 V, depending on the layer, so only the mean of many is a prediction. A state's shares are as the DFT code divides it among the atoms, and another division would give other shares.", "zero_of_the_shifts": "The blank only adds HfO₂ to HfO₂, which should shift nothing, yet its vacuum step lies 0.26 ± 0.05 V from that of the stack with no layer, for an unknown cause. So the zero of these shifts is unsure by about that much, and those from the blank were mostly more negative than the measured ones.", "threshold_shift_of_all_cells_V": {"mean": -0.354, "standard_error": 0.119, "cells": 121, "mean_from_the_stack_with_no_layer": -0.088}, "r2SCAN": {"vacuum_step_hafnia_less_silica_eV": 0.895, "slab_gap_eV": 2.727, "highest_filled_state_shares": {"O": 0.95, "Si": 0.0, "Hf": 0.05, "Al": 0.0, "C": 0.0}, "lowest_empty_state_shares": {"O": 0.45, "Si": 0.08, "Hf": 0.0, "Al": 0.0, "C": 0.47}, "threshold_shift_V": -2.79, "largest_force_left_eV_per_angstrom": 0.217, "dopants": {"Al": {"effective_coordination_number": 4.9, "oxygen_bond_angstrom": 1.859, "share_of_its_oxygens_on_Si": 0.12, "share_of_its_oxygens_on_Hf": 0.62}, "C": {"effective_coordination_number": 2.21, "oxygen_bond_angstrom": 1.194, "share_of_its_oxygens_on_Si": 0.21, "share_of_its_oxygens_on_Hf": 0.14}}, "Si_O_Si_bridges": 46, "oxygens_on_one_Si": 4, "O_O_bonds": 0}, "structure_from_the_learned_potentials": {"cell_angstrom": [10.5, 10.5, 30.0], "elements": "O O O O Si Si O Si Si Si Si O O Si O O O O Si O O O Si O O O Si Si O Si Si Si Si O O O O Si O O O Si O Si O O O O Si O O O O O O Si Si O Si O O O O O Si O O O O Si O O Hf O O O O O O O O O O O O O O Hf O Hf O Hf O O Hf O O O O O Hf Hf O Hf O O O O O Hf O Hf Hf Hf O Hf O Hf O Hf O O O O O O Hf Hf Hf O Hf O O O Hf Hf Hf O O O O Hf Hf O O O Al O O C O C Al O O O C C O O C O C O O O O", "tags": "11100110101111110100100100100100010101110111101110000011010011101010010111211112112221122211221212112121222222211222121212121112221211212112111211111111111111111111111", "positions_angstrom": [[1.454, 4.245, 11.217], [0.574, 6.59, 12.968], [2.006, 4.522, 13.748], [1.158, 9.436, 7.376], [10.282, 9.322, 8.182], [7.838, 4.926, 11.482], [3.591, 0.274, 12.748], [3.871, 9.848, 6.69], [1.182, 3.597, 12.672], [7.702, 5.45, 6.642], [3.79, 0.245, 9.558], [4.323, 6.804, 11.076], [0.834, 6.641, 10.349], [10.312, 6.884, 11.598], [5.082, 8.657, 12.842], [10.135, 3.571, 13.083], [6.388, 6.367, 6.443], [0.942, 10.192, 12.171], [8.786, 3.986, 9.035], [4.925, 8.612, 6.52], [10.296, 4.452, 9.221], [4.45, 1.598, 9.012], [5.206, 7.167, 7.203], [8.878, 0.285, 11.765], [5.641, 7.363, 8.768], [8.546, 9.056, 5.602], [4.369, 7.268, 12.589], [4.771, 2.083, 7.499], [7.656, 3.997, 5.907], [1.095, 5.09, 9.888], [1.164, 9.407, 5.764], [3.706, 4.853, 8.099], [9.131, 0.048, 6.005], [4.829, 4.923, 9.283], [3.899, 6.18, 7.163], [8.044, 3.687, 10.443], [9.299, 10.493, 7.635], [8.715, 3.502, 13.908], [6.342, 0.409, 12.615], [2.804, 2.438, 16.85], [9.624, 7.906, 7.722], [10.096, 9.803, 11.331], [3.106, 6.933, 13.459], [7.912, 0.552, 13.066], [4.828, 10.013, 10.586], [0.422, 7.996, 5.356], [2.492, 0.706, 10.41], [6.642, 5.882, 10.945], [5.427, 6.261, 9.961], [3.931, 3.467, 7.267], [6.352, 2.299, 7.366], [4.395, 0.877, 6.455], [0.125, 0.099, 5.299], [2.744, 9.601, 5.506], [8.179, 9.936, 14.223], [2.195, 0.706, 12.008], [9.46, 7.758, 6.086], [9.634, 8.318, 11.739], [7.792, 2.586, 6.713], [8.871, 6.288, 5.866], [7.66, 4.464, 13.018], [8.127, 2.017, 13.646], [9.147, 5.825, 11.393], [8.246, 1.367, 5.723], [4.991, 10.163, 12.194], [8.867, 2.793, 7.924], [1.811, 2.124, 12.646], [2.251, 5.004, 8.797], [7.91, 5.144, 8.247], [1.76, 6.116, 13.904], [3.472, 9.816, 8.278], [10.438, 9.668, 9.754], [1.892, 2.476, 19.23], [3.289, 7.786, 19.096], [1.485, 9.456, 24.698], [5.434, 4.612, 15.802], [6.054, 7.674, 18.994], [6.197, 4.217, 19.025], [5.742, 5.946, 20.815], [6.728, 5.958, 24.701], [0.508, 9.463, 20.914], [3.316, 4.156, 19.081], [1.8, 7.706, 22.882], [9.543, 9.461, 24.649], [9.539, 5.965, 24.656], [0.892, 4.283, 19.184], [8.788, 3.95, 15.409], [5.58, 0.708, 24.27], [4.33, 4.215, 22.688], [8.172, 5.961, 23.179], [3.201, 9.47, 21.073], [4.632, 7.689, 20.561], [4.33, 0.708, 22.683], [7.055, 4.21, 22.886], [7.242, 6.002, 19.417], [7.054, 0.709, 22.885], [3.229, 5.974, 21.033], [4.286, 5.968, 24.646], [8.437, 5.908, 21.04], [0.133, 2.552, 17.43], [5.584, 4.21, 24.273], [4.582, 0.724, 20.542], [7.054, 7.71, 22.888], [4.624, 4.185, 20.544], [1.803, 0.708, 22.881], [9.582, 0.71, 22.695], [9.542, 2.459, 24.65], [6.729, 9.46, 24.701], [1.8, 4.212, 22.876], [2.918, 9.457, 23.165], [4.287, 9.461, 24.638], [9.906, 0.647, 20.559], [1.987, 9.437, 19.464], [0.337, 0.708, 24.276], [9.581, 4.212, 22.696], [5.579, 7.709, 24.274], [9.293, 0.364, 15.951], [0.338, 4.208, 24.277], [8.507, 7.718, 19.113], [0.335, 7.707, 24.28], [8.432, 9.494, 21.04], [1.484, 5.954, 24.7], [5.721, 9.44, 20.806], [1.484, 2.462, 24.692], [5.658, 2.451, 20.795], [3.117, 2.413, 20.989], [7.15, 2.428, 19.254], [2.92, 5.959, 23.168], [8.17, 9.46, 23.177], [4.287, 2.46, 24.637], [9.897, 4.258, 20.527], [6.728, 2.459, 24.697], [8.143, 2.486, 17.501], [3.245, 0.639, 19.044], [8.172, 2.459, 23.176], [1.992, 6.0, 19.406], [2.919, 2.461, 23.163], [6.122, 0.688, 19.054], [8.439, 2.485, 20.833], [9.582, 7.706, 22.695], [0.474, 5.998, 20.877], [9.897, 7.716, 20.567], [7.196, 9.39, 19.404], [4.329, 7.708, 22.686], [5.538, 2.301, 15.926], [0.447, 2.405, 20.702], [9.464, 1.23, 17.473], [9.662, 8.723, 15.378], [0.016, 5.356, 16.659], [6.452, 6.53, 14.274], [1.992, 0.793, 15.431], [1.142, 5.867, 16.521], [9.417, 3.862, 17.132], [5.596, 6.255, 13.494], [1.393, 6.561, 15.39], [8.702, 0.394, 18.893], [2.382, 1.616, 16.136], [5.681, 9.348, 16.502], [4.641, 9.204, 16.028], [6.747, 9.474, 16.952], [9.133, 9.789, 15.247], [8.801, 4.646, 18.762], [5.492, 3.454, 15.876], [0.762, 0.558, 18.926], [2.106, 5.869, 17.31], [7.26, 6.833, 15.007], [0.816, 7.746, 19.076]]}, "structure_after_r2SCAN": {"cell_angstrom": [10.5, 10.5, 30.0], "elements": "O O O O Si Si O Si Si Si Si O O Si O O O O Si O O O Si O O O Si Si O Si Si Si Si O O O O Si O O O Si O Si O O O O Si O O O O O O Si Si O Si O O O O O Si O O O O Si O O Hf O O O O O O O O O O O O O O Hf O Hf O Hf O O Hf O O O O O Hf Hf O Hf O O O O O Hf O Hf Hf Hf O Hf O Hf O Hf O O O O O O Hf Hf Hf O Hf O O O Hf Hf Hf O O O O Hf Hf O O O Al O O C O C Al O O O C C O O C O C O O O O", "tags": "11100110101111110100100100100100010101110111101110000011010011101010010111211112112221122211221212112121222222211222121212121112221211212112111211111111111111111111111", "positions_angstrom": [[1.469, 4.089, 11.167], [0.375, 6.449, 13.056], [1.991, 4.495, 13.688], [1.158, 9.436, 7.376], [10.282, 9.322, 8.182], [7.81, 4.89, 11.468], [3.613, 0.128, 12.743], [3.871, 9.848, 6.69], [1.203, 3.506, 12.658], [7.702, 5.45, 6.642], [3.81, 0.23, 9.566], [4.246, 6.728, 11.013], [0.878, 6.557, 10.453], [10.272, 6.817, 11.63], [5.098, 8.492, 12.774], [10.139, 3.428, 12.998], [6.388, 6.367, 6.443], [0.95, 10.152, 12.165], [8.786, 3.986, 9.035], [4.925, 8.612, 6.52], [10.295, 4.452, 9.212], [4.45, 1.598, 9.012], [5.206, 7.167, 7.203], [8.891, 0.242, 11.682], [5.641, 7.363, 8.768], [8.546, 9.056, 5.602], [4.268, 7.164, 12.54], [4.771, 2.083, 7.499], [7.656, 3.997, 5.907], [1.11, 5.031, 9.913], [1.164, 9.407, 5.764], [3.706, 4.853, 8.099], [9.131, 0.048, 6.005], [4.86, 4.899, 9.242], [3.899, 6.18, 7.163], [8.013, 3.662, 10.414], [9.299, 10.493, 7.635], [8.723, 3.367, 13.841], [6.354, 0.265, 12.557], [3.011, 1.892, 16.362], [9.624, 7.906, 7.722], [10.119, 9.76, 11.316], [2.918, 6.967, 13.304], [7.921, 0.43, 12.998], [4.836, 9.943, 10.554], [0.422, 7.996, 5.356], [2.527, 0.676, 10.437], [6.589, 5.842, 10.969], [5.411, 6.241, 9.952], [3.931, 3.467, 7.267], [6.352, 2.299, 7.366], [4.395, 0.877, 6.455], [0.125, 0.099, 5.299], [2.744, 9.601, 5.506], [8.214, 9.762, 14.072], [2.229, 0.632, 12.038], [9.46, 7.758, 6.086], [9.662, 8.278, 11.713], [7.792, 2.586, 6.713], [8.871, 6.288, 5.866], [7.685, 4.392, 12.988], [8.079, 1.914, 13.54], [9.084, 5.82, 11.292], [8.246, 1.367, 5.723], [5.005, 10.019, 12.17], [8.867, 2.793, 7.924], [1.894, 2.056, 12.691], [2.251, 5.004, 8.797], [7.91, 5.144, 8.247], [1.672, 6.073, 13.892], [3.472, 9.816, 8.278], [10.476, 9.642, 9.74], [1.882, 2.084, 18.948], [3.226, 7.364, 18.863], [1.451, 9.0, 24.461], [5.564, 3.594, 15.269], [5.991, 7.227, 18.736], [6.239, 3.717, 18.794], [5.709, 5.489, 20.554], [6.694, 5.502, 24.464], [0.475, 9.033, 20.647], [3.324, 3.614, 18.824], [1.766, 7.25, 22.644], [9.509, 9.005, 24.412], [9.505, 5.51, 24.419], [0.882, 3.881, 19.007], [8.8, 3.721, 15.352], [5.546, 0.253, 24.033], [4.296, 3.76, 22.451], [8.138, 5.506, 22.942], [3.149, 9.036, 20.803], [4.59, 7.24, 20.321], [4.296, 0.253, 22.446], [7.022, 3.755, 22.648], [7.207, 5.548, 19.173], [7.021, 0.254, 22.648], [3.211, 5.508, 20.779], [4.252, 5.512, 24.409], [8.402, 5.461, 20.805], [0.329, 2.197, 17.203], [5.55, 3.754, 24.036], [4.492, 0.272, 20.299], [7.02, 7.254, 22.651], [4.627, 3.694, 20.307], [1.769, 0.253, 22.644], [9.548, 0.254, 22.458], [9.508, 2.004, 24.413], [6.695, 9.004, 24.464], [1.766, 3.756, 22.639], [2.884, 9.002, 22.928], [4.253, 9.005, 24.401], [9.828, 0.19, 20.356], [1.907, 8.986, 19.189], [0.303, 0.252, 24.039], [9.547, 3.756, 22.459], [5.546, 7.253, 24.037], [9.422, 0.042, 15.801], [0.304, 3.753, 24.04], [8.447, 7.287, 18.89], [0.301, 7.251, 24.042], [8.395, 9.029, 20.813], [1.45, 5.499, 24.462], [5.675, 8.992, 20.585], [1.451, 2.006, 24.455], [5.652, 1.951, 20.549], [3.111, 1.963, 20.762], [7.137, 1.874, 19.019], [2.886, 5.504, 22.931], [8.136, 9.004, 22.94], [4.253, 2.005, 24.4], [9.87, 3.831, 20.322], [6.695, 2.004, 24.46], [8.358, 2.078, 17.398], [3.088, 0.229, 18.797], [8.138, 2.004, 22.939], [1.946, 5.585, 19.22], [2.885, 2.005, 22.926], [5.987, 0.201, 18.757], [8.409, 2.039, 20.616], [9.548, 7.251, 22.458], [0.444, 5.578, 20.685], [9.839, 7.27, 20.336], [7.132, 8.935, 19.196], [4.295, 7.252, 22.448], [5.795, 1.308, 15.589], [0.42, 1.913, 20.379], [9.702, 0.786, 17.418], [9.474, 8.354, 15.263], [0.104, 5.04, 16.446], [6.122, 6.11, 14.33], [1.926, 0.175, 15.23], [1.233, 5.543, 16.403], [9.524, 3.483, 17.018], [5.311, 5.977, 13.461], [1.474, 6.472, 15.418], [8.561, 0.008, 18.728], [2.45, 1.035, 15.805], [5.821, 8.925, 16.255], [4.794, 8.802, 15.74], [6.88, 9.022, 16.727], [9.127, 9.496, 15.129], [8.871, 4.324, 18.541], [5.691, 2.453, 15.442], [0.535, 0.021, 18.518], [2.227, 5.349, 17.128], [6.867, 6.261, 15.17], [0.747, 7.274, 18.824]]}, "run_times": ["melt and quench of 2 cells with the learned potential PET-MAD, 64 runs (167 atoms): 2,160 to 5,905 s each on 4 vCPUs (AMD EPYC, Intel Xeon).", "r²SCAN relaxation, 125 runs (167 atoms): 148 to 845 s each on 16 vCPUs (AMD EPYC, Intel Xeon).", "HSE06 single point, 4 runs (167 atoms): 375 to 515 s each on 16 vCPUs (AMD EPYC)."]}